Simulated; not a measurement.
{"material": "amorphous Si₆₈La₂₆B₆ oxynitride with 45% N", "nominal_atomic_percent": {"B": 2.4, "La": 10.39, "N": 27.01, "O": 33.02, "Si": 27.18}, "how_its_cells_were_made": "The learned potential PET-MAD-S 1.6 cooled 6 melts of about 100 atoms (starting temperature 4000 to 4400 K) at 110 to 120 K/ps, with its pressure corrected to DFT's, to 45% of their starting temperature, and then to 300 K in a few ps. VASP, in r²SCAN+rVV10 without spin, then relaxed each glass's atoms and volume at 0 K. Springs kept the hot anions from pairing. So fast a quench leaves more disorder than a real glass has, and the composition may really crystallise or unmix.", "caution": "Some of these results are doubtful; see the notes after them.", "cell": "Number 6 of 6. One cell's values scatter about the glass's.", "atoms_in_the_cell": {"B": 2, "La": 11, "N": 27, "O": 33, "Si": 27}, "structure": {"method": "A learned potential's quench, last relaxed in r²SCAN+rVV10 by our DFT code.", "cubic_cell_side_angstrom": 11.143, "positions_angstrom": {"B": [[2.43, 5.54, 2.39], [10.41, 6.37, 1.08]], "La": [[9.94, 10.92, 10.14], [8.1, 7.59, 8.63], [0.78, 3.75, 0.44], [9.75, 11.12, 3.55], [6.85, 2.92, 3.48], [5.44, 0.57, 8.76], [5.87, 6.58, 2.78], [2.84, 4.24, 8.17], [8.82, 2.61, 6.52], [1.38, 8.5, 1.81], [0.86, 3.53, 4.67]], "N": [[9.91, 1.81, 8.73], [2.65, 7.93, 10.73], [2.93, 0.44, 1.67], [5.68, 3.74, 10.74], [7.66, 3.08, 1.34], [1.49, 4.7, 2.7], [2.55, 9.46, 8.4], [3.63, 6.59, 8.14], [0.14, 6.44, 11.13], [1.27, 10.21, 10.94], [3.3, 6.49, 1.9], [9.8, 5.08, 1.53], [5.15, 10.11, 2.09], [3.68, 0.5, 6.91], [0.79, 10.89, 2.61], [5.96, 7.74, 7.01], [0.69, 8.02, 4.05], [4.15, 10.42, 10.52], [10.11, 7.56, 1.92], [5.88, 8.86, 4.09], [0.95, 0.79, 7.69], [2.92, 9.67, 3.89], [5.24, 1.49, 0.53], [7.6, 1.5, 10.15], [9.73, 6.05, 4.3], [1.24, 10.19, 5.99], [9.59, 0.09, 6.18]], "O": [[0.14, 1.39, 4.97], [0.28, 1.45, 0.54], [7.45, 0.04, 3.04], [7.18, 0.71, 7.07], [8.91, 8.4, 10.7], [5.12, 6.39, 0.05], [7.82, 4.44, 5.45], [3.03, 3.24, 0.54], [5.07, 4.69, 4.0], [0.17, 3.34, 6.96], [9.27, 8.91, 4.0], [7.28, 6.95, 4.85], [1.17, 3.15, 9.31], [7.48, 8.61, 1.84], [7.6, 5.13, 2.88], [2.72, 1.32, 4.34], [2.46, 7.9, 6.14], [4.99, 0.2, 4.5], [7.65, 9.43, 6.04], [3.99, 2.4, 9.29], [9.54, 10.2, 1.25], [5.14, 4.95, 6.71], [8.49, 9.94, 8.43], [2.9, 4.17, 5.73], [7.59, 5.57, 11.08], [7.88, 3.53, 8.32], [8.94, 6.47, 6.91], [9.37, 3.71, 10.5], [4.91, 2.56, 5.44], [6.17, 5.92, 8.89], [1.16, 7.1, 8.55], [9.48, 3.35, 3.68], [2.5, 5.54, 10.46]], "Si": [[6.12, 5.3, 10.4], [4.27, 2.75, 10.88], [8.25, 10.62, 6.95], [8.63, 2.65, 9.43], [9.02, 8.68, 1.13], [0.1, 0.31, 6.22], [1.38, 6.82, 10.14], [8.54, 4.35, 0.61], [8.44, 5.94, 5.5], [6.7, 2.32, 0.16], [4.41, 11.14, 0.89], [1.3, 0.28, 1.01], [10.22, 7.65, 3.73], [1.73, 8.88, 5.04], [4.59, 9.94, 3.74], [5.19, 6.4, 7.58], [6.73, 9.8, 2.71], [2.54, 7.81, 7.78], [4.48, 4.18, 5.42], [3.51, 6.57, 0.21], [4.02, 1.14, 5.41], [0.29, 2.3, 8.24], [9.22, 4.88, 3.16], [2.3, 0.11, 3.26], [6.63, 8.29, 5.58], [2.25, 10.82, 7.32], [2.7, 9.62, 10.15]]}}, "density": {"method": "The volume that VASP's r²SCAN+rVV10 gave after the learned potential's quench.", "known_error": "It was 4% from the measured density (root mean square) in 45 oxide glasses and dense films.", "g_per_cm3": 3.86}, "thermal_conductivity": {"method": "Calculated by the harmonic theory of Allen and Feldman, in r²SCAN+rVV10 without spin, by our plane-wave PAW DFT code. That relaxed the cell's atoms again at its volume, to 0.003 eV/Å, and found its force constants by perturbation theory, at 500 eV and Γ. They were interpolated to 4×4×4 wavevectors, with the long-ranged forces of the Born charges. A mode's diffusivity sums its couplings to the others by the heat flux, and we gave that sum's delta function a Gaussian's standard deviation of 1.5 meV, which is four spacings of the lower half of the modes. The modes have Bose–Einstein statistics, and the structure is frozen at every temperature. Anharmonicity, the long free paths of sound waves, any electrons' heat and a film's interfaces are left out.", "known_error": "It usually reads low, and it failed its check on films. For about 55 bulk oxide glasses at room temperature, it gave a median 0.8 of the measured value, and 0.65 to 1.1 for eight in ten. About a quarter of those were measured as diffusivities, which we multiplied by our own heat capacities. For 19 oxide and nitride films the median was 0.8 too, but that range was 0.5 to 1.6, and it predicted the changes between one laboratory's films no better than assuming none. In–Zn and In–Ga–Zn oxides read 0.45 to 0.75, and no oxide of Hf or Zr could be checked. Other temperatures are nearly unchecked, and the cold values can be much lower still, as Si₃N₄'s was at 100 K.", "cautions": ["Some of these results are doubtful; see the notes after them."], "at_300_k_w_per_m_k": 0.712, "along_x_y_and_z_at_300_k_w_per_m_k": [0.713, 0.654, 0.769], "by_temperature_w_per_m_k": {"100 K": 0.332, "150 K": 0.471, "200 K": 0.575, "250 K": 0.653, "300 K": 0.712, "400 K": 0.793, "500 K": 0.842, "600 K": 0.874}, "notes_on_the_results": {"cautions": ["In this cell, some interpolated modes away from Γ are imaginary, and are left out."]}}, "dielectric_response": {"method": "Perturbation theory in r²SCAN+rVV10 by our DFT code, on a shifted 2×2×2 mesh, with the ions' part from the harmonic modes at Γ. One soft mode can dominate that part in a cell.", "known_error": "These weren't themselves checked against measurements. In 356 oxide cells both constants were a median 2% above those of a method in VASP, whose static constant erred by about 25% against measured oxides. That one was 1.6 to 1.8 times too high for five of nine films with much La or Zr, and only 0.4 to 0.6 of the four highest measured constants, those of Nb₂O₅, SrTa₂O₆, LaLuO₃ and a bismuth borate.", "electronic_dielectric_constant": 3.53, "static_dielectric_constant": 12.4, "mean_born_charges_e": {"B": 1.77, "La": 4.02, "N": -2.39, "O": -2.08, "Si": 3.16}}, "notes_on_the_results": {"caution": ["In this cell, as last relaxed in r²SCAN+rVV10 by our DFT code, boron has only two neighbours within 2 Å at 1 of 2 sites. The learned potential's fast quench often leaves such atoms, which a real glass needn't have. In r²SCAN+rVV10, cells with them typically have a harmonic mode at 1,800 to 2,100 cm⁻¹, which cells without them lack."]}, "run_times": ["r²SCAN+rVV10 relaxation, perturbation theory with a field and Allen–Feldman sums in our DFT code (100 atoms): 453 s on 16 vCPUs (AMD EPYC)."]}